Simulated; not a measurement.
{"formula": "HfZr3O8", "space_group": "I-42m", "property": "point defect", "of": {"defect": "N on O's site", "site": ["O", "8i", 0.2501, 0.2501, 0.8487]}, "method": {"name": "r²SCAN supercell at one k-point, searched from several starting structures in PBEsol, relaxed in VASP, given its energies by single points in our DFT code, corrected for its size, and set against HSE06's band edges, with VASP's changes of energy in a larger supercell of 144 atoms", "program": "VASP 6.6.1 for the supercells' structures, with our DFT code for their energies, our DFT code for the band edges and the permittivity, and pydefect 0.10.1 for the correction", "known_error": "Twenty-four acceptors' levels were 0.26 eV from measured ones on average, and mostly too deep; formation energies were 0.5 eV off for Schottky and Frenkel pairs, nearly all in halides, and a like calculation of neutral oxygen vacancies was 0.8 eV off; those tests had no larger supercell, with which 21 acceptors' error fell from 0.22 to 0.16 eV. All those tests but the oxygen vacancies' had VASP's energies for the supercells, and not our DFT code's. The cells weren't relaxed again in our DFT code, which would usually change the energies only slightly."}, "notes": ["The remaining notes are on the crystal's structure and ground state.", "The gap in r²SCAN is typically 20 to 30% too narrow, by our tests."], "caution": "Some of these results are doubtful; see the notes after them.", "structure": {"cell": {"a": 5.084, "c": 10.444}, "sites": [["Hf", "2a", 0, 0, 0], ["Zr", "2b", 0, 0, 0.5], ["Zr", "4d", 0, 0.5, 0.25], ["O", "8i", 0.2487, 0.2487, 0.098], ["O", "8i", 0.2501, 0.2501, 0.8487]], "relaxed_in": "r²SCAN", "starting_structure": "an ordered model of a disordered alloy, made by putting other elements into a structure from the Materials Project or the Crystallography Open Database and relaxing it with the learned potential PET-OMat"}, "values": {"host_band_gap_eV": 5.83, "stable_charges": [3, 1, -1], "further_charges_may_be_stable": true, "transition_levels": [{"charges": "+3/+1", "above_valence_band_eV": 1.91, "below_conduction_band_eV": 3.92}, {"charges": "+1/-1", "above_valence_band_eV": 2.34, "below_conduction_band_eV": 3.49}], "formation_energy_with_fermi_level_at_valence_band_top_eV": {"+3": -4.22, "+2": -2.28, "+1": -0.4, "0": 2.69, "-1": 4.28}, "formation_energy_with_fermi_level_in_mid_gap_eV": 1.36, "growth_for_these_energies": {"favours_the_defect": "most", "chemical_potentials_from_elements_at_0_K_eV": {"N": -1.03, "O": -4.12}, "in_equilibrium_with": ["the phases into which the crystal would decompose, in its place", "N₂ gas at 1000 K and 1 bar", "solid ZrO₂ from the Materials Project", "solid Hf₃O₃N₂ from our own calculations"]}}, "ground_state": {"method": "r²SCAN", "program": "our DFT code", "energy_above_hull_meV_per_atom": 32, "magnetic_order": "none"}, "notes_on_the_results": {"notes": ["Charges from +3 to −1 were calculated, in a supercell of 60 atoms whose images lie 9.6 Å apart. There, at one mean-value k-point, away from Γ, VASP relaxed 55 defect structures with PBEsol, and then, with r²SCAN, the best at each charge that the defect held. A relaxation stops, often at its first step in the second functional, once it is predicted to gain under 4 meV more in the first or 8 meV in the second, and that gain is counted. One that runs out of steps may have up to 50 meV left. The size correction (after Kumagai and Oba) uses a static permittivity of 18 to 86 by axis. Each of two sites of O had its own search through the charges. The numbers here are for the site O2, on which the defect costs least in r²SCAN, to within 0.05 eV, at a charge of +1.", "Aligned by the mean electrostatic potential, HSE06's valence-band top lies 0.71 eV below r²SCAN's, and its conduction-band bottom 0.41 eV above r²SCAN's, whose gap is 4.71 eV with the supercell's settings. These values leave out spin–orbit coupling, which hardly changes the ground state's gap. Unless it is said below, a deep level stays put while those edges move, so its depth changes by that edge's shift.", "The formation energies and levels are from single points in our DFT code with r²SCAN, at the same k-point, on the structures that VASP relaxed: the perfect cell's and the defect's at charges of +3, +2, +1, 0 and −1. The elements' energies are our DFT code's too, as the chemical potentials are. The structures, the spins, the orbitals that decide which states count and the changes in the larger supercell are VASP's. So are r²SCAN's own gap and band edges above. Any other structure's energy is VASP's, plus the two codes' difference at the nearest of those charges.", "With r²SCAN, VASP also relaxed the states that are stable or nearly so in a larger supercell, of 144 atoms whose images lie 12.0 Å apart, and corrected them likewise. That changed their energies by +0.12 eV at +3, −0.11 eV at +2, −0.13 eV at +1, +0.02 eV at 0 and −0.01 eV at −1. The results include those changes, while the structures and any other state's energy are the first cell's. Counting from the valence-band top, the first cell alone gave (+3/+1) at 2.03 eV; (+1/−1) at 2.28 eV. A still larger cell might move (+3/+1) by up to as much again, either way.", "The level (+3/+1) takes more than one electron at once, but there the charge +2 lies 0.03 eV higher, so near that a negative U isn't shown. The level (+1/−1) takes more than one electron at once (negative U), and there the charge 0 lies 0.75 eV higher.", "At a charge of −1, it has 3 Zr at 2.05 to 2.25 Å and 1 Hf at 2.25 Å, where O had 3 Zr at 2.07 to 2.39 Å and 1 Hf at 2.39 Å. At a charge of +1, it has 1 O at 1.45 Å, 3 Zr at 2.10 to 2.50 Å and 1 Hf at 2.56 Å, where O had 3 Zr at 2.07 to 2.39 Å and 1 Hf at 2.39 Å, and one O atom has moved 1.1 Å towards the defect's site. At a charge of +3, it has 2 O at 1.40 to 1.43 Å and 2 Zr at 2.13 to 2.25 Å, where O had 3 Zr at 2.07 to 2.39 Å and 1 Hf at 2.39 Å, and lies 1.5 Å off the site, and one O atom has moved 0.9 Å towards the defect's site.", "These energies put the crystal 32 meV per atom above its competing phases of other formulas, so it is taken as level with them, which narrows the chemical potentials' range or fixes them.", "The levels on the other site are only for information, and are from r²SCAN's energies in the first supercell, counted from HSE06's valence-band top. On O1 it costs 0.03 eV more in mid-gap, and has (+3/+1) at 2.10 eV; (+1/−1) at 2.26 eV.", "N₂ and O₂ are taken as no richer than at 1000 K and 1 bar, and all else is at 0 K. With the Fermi level less than 1.41 eV above the valence-band top, or less than 1.55 eV below the conduction-band bottom, its energy is below zero, so it would form until it had pushed the Fermi level back.", "No charge more positive than +3 was calculated, though it may reach one, so a level may be missing, and the formation energy too high. Only the nearest neighbours are listed, so longer bonds may be left out. An element's sites are numbered in the order in which the structure lists them. HSE06 often makes so wide a gap too narrow, by a few tenths of an eV or, in the widest, by over 2 eV, so levels may lie further from one edge or both than is given, and one just inside the true gap may be missed. The edges' error also passes into the formation energies of charged states, and of those with a shallow or localised carrier."]}, "run_times": {"this_property": ["Our DFT code, HSE06 single point with band energies (12 atoms, 75 k-points, bands at 7 k-points): 78 s on 16 vCPUs (AMD EPYC).", "Our DFT code, r²SCAN single point with band energies (12 atoms, 147 k-points, bands at 4 k-points): 10 s on 4 vCPUs (AMD EPYC).", "Our DFT code, r²SCAN DFPT Γ-point phonons, permittivity and Born charges with their ground state (12 atoms, 75 k-points, 75-point k-mesh for the density and further k-points of its own for the field's response): 21 s on 16 vCPUs (AMD EPYC).", "pydefect, finite-size charge corrections, 60 runs: 1 to 4 s each on 4 vCPUs (AMD EPYC), summing to 2.2 min.", "Our DFT code, r²SCAN single point, 6 runs (60 atoms, 1 k-point): from 15 s (charged cell) to 38 s (spin-polarised) on 4 vCPUs (Intel Xeon), summing to 2.5 min.", "Its runs, timed or not, include those on the perfect crystal, and any on an element, but not those behind its hull of competing phases."]}}